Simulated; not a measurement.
{"formula": "KEu2Br6", "space_group": "P-31m", "property": "relaxed structure and formation energy", "method": {"name": "r²SCAN+rVV10", "program": "dft"}, "notes": ["A learned potential took the relaxation's first steps, and DFT finished it. No distortion of lower symmetry was looked for, except any that an order of spins or orbitals brings, so the crystal may be unstable against one.", "The hull is built from a list of measured and predicted phases of these elements, in the same method. Most of those were relaxed by a learned potential and then loosely by DFT, which in a few left the potential's cell as it was.", "The formation energy is relative to bcc K, distorted bcc Eu (antiferromagnetic in r²SCAN+rVV10) and solid Br₂.", "Our list of phases has no other structure of this formula, so none was compared.", "r²SCAN can make the volume of a compound of divalent Eu 5% too small."], "caution": "Some of these results are doubtful; see the notes after them.", "structure": {"cell": {"a": 7.574, "c": 6.713}, "sites": [["K", "1a", 0, 0, 0], ["Eu", "2d", "1/3", "2/3", 0.5], ["Br", "6k", 0.3633, 0, 0.2564]], "relaxed_in": "r²SCAN+rVV10", "before_relaxation": {"source": "a guess, made by putting other elements into another crystal's structure, and relaxing or resizing it with learned potentials", "space_group": "P-31m", "cell": {"a": 7.566, "c": 7.205}, "sites": [["K", "1a", 0, 0, 0], ["Eu", "2d", "1/3", "2/3", 0.5], ["Br", "6k", 0.3557, 0, 0.2736]]}}, "values": {"formation_energy_eV_per_atom": -2.103, "energy_above_hull_meV_per_atom": 0, "cohesive_energy_eV_per_atom": 3.73, "band_gap_eV": 0.0, "states_at_fermi_level_per_eV_per_atom": 1.0, "unenhanced_sommerfeld_coefficient_mJ_per_K2_per_mol_of_atoms": 2.36, "density_g_per_cm3": 4.1, "volume_Å3_per_atom": 37.05, "magnetic_order": "ferromagnetic", "kind_of_order_is_decided_in_this_method": false, "net_moment_μB_per_formula_unit": 13.0, "dimensions_of_bonding": 3, "is_polar": false, "nearest_neighbours_Å": {"Eu–Br": 2.92, "K–Br": 3.25}, "neighbours": {"K": "6 Br at 3.25 Å [KBr₆ octahedron, angles 86 to 94°]", "Eu": "6 Br at 2.92 Å [EuBr₆ octahedron, angles 83 to 94°]", "Br": "2 Eu at 2.92 Å (97° apart) and 1 K at 3.25 Å"}, "lowest_mixture_of_other_formulas": [{"formula": "Eu2Br5", "space_group": "P2_1/m", "share_of_atoms": 0.778, "formation_energy_eV_per_atom": -2.128, "structure_is_by_analogy": true}, {"formula": "KBr", "space_group": "Fm-3m", "share_of_atoms": 0.222, "formation_energy_eV_per_atom": -1.979, "structure_is_from": "the Materials Project"}], "energy_above_that_mixture_meV_per_atom": -8}, "notes_on_the_results": {"notes": ["The states at the Fermi level are averaged over about 0.1 eV. Its bands overlap so little that this average may be what gives it most of them, so they and the Sommerfeld coefficient are only rough.", "Through its 6 Br, Eu shares edges with 3 Eu. That count leaves out K.", "The magnetic order is undecided, since the lowest states are too close to rank with confidence.", "The magnetic order is in doubt, since the runs that ranked the orders may have filled the orbitals differently.", "Any gap is under 0.05 eV, as the valence and conduction bands touch or nearly do. r²SCAN puts europium's filled 4f states too high, which often closes a gap, and then makes its magnetic order unreliable. In that functional the crystal's electrons nearly fill whole bands, so the real one may well be a semiconductor.", "r²SCAN+rVV10 can choose the wrong magnetic order in a metal."], "on_the_method": {"known_error": "On compounds with a large volume per atom in our tests, it missed measured formation enthalpies by 0.06 eV per atom and volumes by 1.7% on average. Its competing phases and elements may have used any of our builds. Put on one zero, their energies agreed within 0.13 meV per atom in nine of ten, but about one magnetic run in fifty ended in another state."}}, "run_times": {"relaxation_and_ground_state": ["The learned potential PET-OMat, first guess at the structure, which DFT may not use (9 atoms): 8 s on 4 vCPUs (AMD EPYC).", "r²SCAN+rVV10 single point, 5 runs (9 atoms, spin-polarised): from 16 s (4×4×4 k-mesh, light settings) to 27 s (80 k-points, light settings) on 4 vCPUs (Intel Xeon), summing to 1.7 min.", "r²SCAN+rVV10 single point, 10 runs (spin-polarised, light settings): from 7 s (18 atoms, 48 k-points) to 22 s (18 atoms, 32 k-points) on 16 vCPUs (Intel Xeon), summing to 2.3 min.", "r²SCAN+rVV10 relaxation, 6 runs (spin-polarised): from 14 s (9 atoms, 324 k-points, 2 steps) to 89 s (18 atoms, 60 k-points, 6 steps) on 16 vCPUs, summing to 4.4 min.", "r²SCAN+rVV10 single point, 2 runs (9 atoms, spin-polarised, light settings): 55 s (80 k-points) and 66 s (96 k-points) on 4 vCPUs (Intel Xeon).", "r²SCAN+rVV10 single point, 3 runs (18 atoms, spin-polarised): from 29 s (32 k-points, light settings) to 9.9 min (128 k-points) on 16 vCPUs (Intel Xeon), summing to 11 min.", "r²SCAN+rVV10 relaxation, 2 runs (18 atoms, spin-polarised): 9.2 min (128 k-points, 2 steps) and 14 min (60 k-points, 7 steps) on 32 vCPUs (Intel Xeon).", "r²SCAN+rVV10 single point with band energies, 2 runs (9 atoms, 324 k-points, spin-polarised): 14 s (bands at 95 k-points) and 27 s (bands at 10 k-points) on 16 vCPUs.", "Together these used 17 vCPU-hours."]}}